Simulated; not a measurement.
{"formula": "YAlO3", "space_group": "Pnma", "property": "point defect", "of": {"defect": "Mg on Al's site"}, "method": {"name": "HSE06 supercell at one k-point, with the atoms relaxed from where r²SCAN left them after a search in PBEsol, and corrected for its size, with r²SCAN's changes of energy in a larger supercell of 200 atoms", "program": "VASP 6.6.1, with our DFT code for the band gap and the permittivities, and pydefect 0.10.1 for the correction", "known_error": "Only two deep acceptors' levels were checked, which were 0.06 and 0.13 eV deeper than measured; it binds localised holes less deeply than our study in r²SCAN, by up to 2 eV in the widest gaps; those tests had no larger supercell and no relaxation in the hybrid."}, "notes": ["Charges from +3 to −1 were calculated, in a supercell of 80 atoms whose images lie 10.4 Å apart. There, at one mean-value k-point, away from Γ, VASP relaxed 35 defect structures with PBEsol, and then, with r²SCAN, the best at each charge that the defect held. A relaxation stops, often at its first step in the second functional, once it is predicted to gain under 4 meV more in the first or 8 meV in the second, and that gain is counted. One that runs out of steps may have up to 50 meV left. The size correction (after Kumagai and Oba) uses a static permittivity of 16.2 to 17.6 by axis.", "This Mg has no valence electron left to give once the defect's charge is −1, so at +1 and +3 the further holes are on the host's atoms. Only the nearest neighbours are listed, so longer bonds may be left out.", "The remaining notes are on the crystal's structure and ground state.", "The gap in r²SCAN is typically 20 to 30% too narrow, by our tests."], "caution": "Some of these results are doubtful; see the notes after them.", "values": {"host_band_gap_eV": 7.43, "stable_charges": null, "transition_levels": [{"charges": "+3/+1", "above_valence_band_eV": null, "below_conduction_band_eV": null}, {"charges": "+1/-1", "above_valence_band_eV": null, "below_conduction_band_eV": null}]}, "structure": {"cell": {"a": 5.326, "b": 7.378, "c": 5.18}, "sites": [["Y", "4c", 0.0528, 0.25, 0.4879], ["Al", "4a", 0, 0, 0], ["O", "4c", 0.4783, 0.25, 0.584], ["O", "8d", 0.2066, 0.5443, 0.7063]], "relaxed_in": "r²SCAN", "starting_structure": "a calculated one from the Materials Project"}, "ground_state": {"method": "r²SCAN", "program": "our DFT code", "energy_above_hull_meV_per_atom": 0, "magnetic_order": "none"}, "notes_on_the_results": {"notes": ["VASP then relaxed the perfect cell and six of the defect's structures in HSE06, on the same lattice. The perfect cell's atoms moved by up to 0.02 Å, which gained 0.04 eV, and the defect's structures were given the same moves beforehand. The valence-band top is the perfect cell's highest level, moved by r²SCAN's step from its k-point to the true top. The gap of 7.43 eV is HSE06's by our DFT code on r²SCAN's structure, plus the 0.07 eV by which relaxing widened it at the cell's k-point.", "With r²SCAN, VASP also relaxed the states that are stable or nearly so in a larger supercell, of 200 atoms whose images lie 13.8 Å apart, and corrected them likewise. That changed their energies by −0.03 eV at +1, +0.01 eV at 0 and −0.02 eV at −1. HSE06 wasn't run in that cell, and its energies at those charges are given the same changes.", "As the Fermi level rises through the gap, the defect's charge seems to go from +3 to +1, then −1. (+3/+1) isn't settled, and came out 0.17 eV above the valence-band top and 7.26 eV below the conduction-band bottom. It takes more than one electron at once (negative U), and there the charge +2 lies 0.12 eV higher. (+1/−1) isn't settled: at a charge of 0, the study in r²SCAN, with self-interaction taken out, traps its hole, and the hybrid binds it less than that study does, and by under 0.6 eV if at all, starting from a structure from that study. Whatever that state's energy, the charges +1 and −1 cross 0.45 eV above the valence-band top and 6.98 eV below the conduction-band bottom, so the acceptor level is at least that deep. The charge of +1 may not be stable at all, since the state at a charge of 0 may lie lower.", "Counting from the valence-band top, the study from r²SCAN's energies, in HSE06's gap of 7.36 eV on r²SCAN's structure, has (0/−1) at 0.95 eV. That study's energy at a charge of 0 isn't plain r²SCAN's, whose self-interaction tends to spread a carrier. The trapped hole's energy is taken from its orbital, as calculated in the same structure without that carrier.", "At a charge of −1, it has 6 O at 2.01 Å, where Al had 6 O at 1.91 Å. At a charge of +1, it has 6 O at 1.89 to 2.06 Å, where Al had 6 O at 1.91 Å, and one O atom has moved 1.0 Å off its site, and two O have formed a bond of 1.49 Å. At a charge of +3, it has 5 O at 1.88 to 2.15 Å, where Al had 6 O at 1.91 Å (of which 1 O is now 2.37 Å away), and lies 0.3 Å off the site, and one O atom has moved 1.7 Å off its site, and two O have formed a bond of 1.42 Å.", "The defect's own relaxation in HSE06 gained 1.29 eV at +3, 0.15 eV at +2, 0.05 eV at +1 and 0.00 eV at −1. With self-interaction taken out, the study in r²SCAN traps a hole 0.95 eV from the valence-band top, at a charge of 0. Methods can differ by half an eV or more on such a carrier, even on one structure.", "That near the valence-band top, and at so high a charge, (+3/+1) may not lie in the gap at all, given the error of the correction for the cell's size.", "These further numbers aren't settled. A state at a charge of 0 isn't counted, since a carrier is bound less than in r²SCAN with its self-interaction taken out. If it is counted, then by HSE06's own states, at +3, +2, +1, 0 and −1, the metastable (0/−1) lies 0.45 eV above the valence-band top.", "No starting structure put a second hole into the first one's distortion, so a state with two may lie lower than any here, which would deepen its level or add one.", "HSE06 often makes so wide a gap too narrow, by a few tenths of an eV or, in the widest, by over 2 eV, so levels may lie further from one edge or both than is given, and one just inside the true gap may be missed."]}, "run_times": {"this_property": ["Our DFT code, r²SCAN single point (20 atoms, 54 k-points): 7 s on 4 vCPUs (Intel Xeon 6975P-C).", "Our DFT code, HSE06 single point with band energies (20 atoms, 24 k-points, bands at 6 k-points): 25 s on 16 vCPUs (Intel Xeon 6975P-C).", "Our DFT code, r²SCAN single point with band energies (20 atoms, 96 k-points, bands at 4 k-points): 18 s on 4 vCPUs (Intel Xeon Platinum 8488C).", "Our DFT code, r²SCAN DFPT Γ-point phonons, permittivity and Born charges with their ground state (20 atoms, 54 k-points, further k-points of its own for the field's response): 4 s on one H100 GPU.", "pydefect, finite-size charge corrections, 46 runs: 2 to 4 s each on 4 vCPUs, summing to 1.9 min.", "Its runs, timed or not, include those on the perfect crystal, and the semilocal search for the defect's structures."]}}